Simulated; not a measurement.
{"formula": "NbV3O8", "space_group": "Cm", "property": "barrier to an ion's migration", "of": {"ion": "O", "charge": -2, "mechanism": "interstitial", "path": "the easiest"}, "method": {"name": "r²SCAN+U (U = 1 eV on V) in a supercell, on paths from nudged elastic bands in the learned potential PET-OMat", "program": "The DFT code, with UPET 0.3.1 and ASE 3.30 for the paths", "known_error": "For insulators' own interstitials we have compared only four barriers with measurements, and plain r²SCAN was 0.2 to 0.4 eV too low for F in three fluorites, and 0.06 for Ag in AgBr; none of those tests was on a magnet."}, "notes": ["The remaining notes are on the crystal's structure and ground state.", "In our tests on oxides, the gap in r²SCAN with a U missed measured ones by 0.5 eV on average, and was about as often too wide as too narrow.", "r²SCAN+U can choose the wrong magnetic order, or give one to a crystal that really has none."], "caution": "Some of these results are doubtful; see the notes after them.", "values": {"barrier_eV": null}, "structure": {"cell": {"a": 12.191, "b": 3.794, "c": 6.59, "beta": 106.45}, "sites": [["Nb", "2a", 0, 0, 0], ["V", "2a", 0.0998, 0, 0.5808], ["V", "2a", 0.2956, 0, 0.9725], ["V", "2a", 0.3963, 0, 0.5445], ["O", "2a", 0.0635, 0, 0.2816], ["O", "2a", 0.1352, 0, 0.9068], ["O", "2a", 0.2497, 0, 0.6453], ["O", "2a", 0.3332, 0, 0.2889], ["O", "2a", 0.4617, 0, 0.9357], ["O", "2a", 0.5569, 0, 0.5713], ["O", "2a", 0.8342, 0, 0.9837], ["O", "2a", 0.9371, 0, 0.6283]], "relaxed_in": "r²SCAN+U (U = 1 eV on V)", "starting_structure": "a calculated one from the Materials Project"}, "ground_state": {"method": "r²SCAN+U", "program": "dft", "energy_above_hull_meV_per_atom": 30, "magnetic_order": "antiferromagnetic"}, "notes_on_the_results": {"notes": ["Those differ slightly, which adds to the error of any difference between the runs, and can by itself fail a check.", "No barrier is given, since with the charge of O as a simple ion, the saddle's supercell has no gap left, so either that isn't its charge or the supercell is too small.", "The search ran in the learned potential PET-OMat, in a supercell of 72 atoms that repeats every 9.5 Å, with the crystal's lattice held. The interstitial is made by adding O²⁻, against a uniform background charge.", "In PET-OMat the perfect supercell is slightly unstable: relaxed from small random shifts, its atoms end up to 0.09 Å from their sites, and its energy falls by 0.6 meV per atom, or 0.04 eV in all. The hops are those of the distorted supercell, with one of each kind standing for the rest.", "As the potential relaxes it in this supercell, without DFT, the interstitial can rest in several forms. The lowest turned up only along one of the paths, and is at (0.10, 0.50, 0.15), with 2 Nb at 1.98 Å and 4 O at 2.35 to 2.73 Å. Form A, which is 0.12 eV higher, is at (0.60, 0.00, 0.17), with 2 Nb at 1.98 Å and 3 O at 2.35 to 2.58 Å. Form B, which is 0.24 eV higher, is a pair of O atoms 2.33 Å apart that share one O2 site. Form C, which is 0.44 eV higher, is at (0.96, 0.50, 0.18), with 1 V at 1.98 Å, 2 Nb at 2.09 Å and 7 O at 2.26 to 2.57 Å. Form D, which is 0.49 eV higher, is a pair of O atoms 2.31 Å apart that share one O1 site. Form F, which is 0.64 eV higher, is a pair of O atoms 2.32 Å apart that share one O4 site. Form E is 0.55 eV higher. In r²SCAN+U, the form that turned up along a path is the lowest, and form A is 0.07 eV higher and form B is 0.35 eV higher.", "Energies are counted from the interstitial's lowest form, and the potential's values, in the same supercell, are in brackets. Those values, all of the potential's other figures below and the lengths of the hops come from structures that the potential relaxed and DFT didn't. The interstitial's hops calculated in r²SCAN+U are one from form A to form B, in which 2 atoms move together, by 1.40 and 0.88 Å, with its saddle at 0.80 eV (0.55); one from form B to form B, in which the interstitial only turns in place, 2 atoms moving by 1.19 and 1.19 Å, at 0.92 eV (0.56).", "The potential's own energies, on structures that it relaxed and DFT didn't, give 0.56 eV in this supercell. Taken as they stand, DFT's give a path along b at 0.92 eV. That figure fails a check, so it may be far off, and doesn't count as a value.", "In the supercell the potential has 0.56 eV for the saddle that limits its own easiest path, and on the same structures, with no atom moved, a second potential, MACE-MPA-0, has 0.22 eV."]}, "run_times": {"this_property": ["The learned potential PET-OMat, relaxations and nudged elastic bands for an interstitial's hops, then single points of the smaller cell in MACE-MPA-0 (73 atoms, at least 32 paths, minima and saddles relaxed again with 289 atoms): 3.8 h on 16 vCPUs (AMD EPYC).", "The learned potential PET-OMat, finite-difference Hessian to precondition DFT's steps, 5 runs (73 atoms): 52 to 59 s each on 4 vCPUs (AMD EPYC), summing to 4.6 min.", "r²SCAN+U single point, 25 runs (73 atoms, 1 k-point, spin-polarised, charged cell): 46 s to 4.4 min each on 4 vCPUs (AMD EPYC), summing to 44 min.", "r²SCAN+U single point, 3 runs (73 atoms, 1 k-point, spin-polarised, charged cell): 3.2 to 5.9 min each on 4 vCPUs (AMD EPYC), summing to 15 min.", "Together these used 65 vCPU-hours."]}}